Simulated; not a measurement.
{"formula": "Rb3Bi2InS6", "space_group": "C2/m", "property": "effective masses", "method": {"name": "r²SCAN+rVV10 without spin–orbit coupling or phonons, as the bare bands' conductivity masses, averaged over each edge's carriers at 300 K", "program": "The DFT code and BoltzTraP2 26.3.1", "known_error": "Without spin–orbit coupling, masses in compounds of Tl, Pb, Bi, Po or At can be far off, and in our tests on two lead chalcogenides were about four times the measured ones or more."}, "notes": ["A carrier's mass is the harmonic mean over directions.", "The distance to the next band is the least at one k-point, among the states within 0.1 eV of the edge.", "Spin–orbit coupling on its heavy atoms can change the masses markedly.", "Coordinates of k are in the reciprocal axes of the conventional cell.", "The remaining notes are on the crystal's structure and ground state.", "Without spin–orbit coupling, the gap in r²SCAN+rVV10 of a compound of Pb, Bi or Po can be far wider than the real one, as it is in PbTe and Bi₂Te₃.", "With spin–orbit coupling a gap in r²SCAN+rVV10 is usually too narrow, so it needn't be nearer the real one than the gap without."], "values": {"electron_mass_mₑ": 0.35, "electron_masses_by_direction_mₑ": {"along a": 0.23, "along b": 0.24, "normal to the ab plane": 5.2}, "electron_density_of_states_mass_mₑ": 0.61, "effective_density_of_conduction_states_at_300_K_per_cm3": 1.2e+19, "conduction_bottom_at": "zone-boundary point k = (0, 0, 0.5)", "distance_to_the_next_conduction_band_eV": 0.35, "hole_mass_mₑ": 1.4, "hole_masses_by_direction_mₑ": {"along b": 0.93, "at 2° from a": 0.99, "at 2° from the normal to the ab plane": 13}, "hole_density_of_states_mass_mₑ": 6.8, "effective_density_of_valence_states_at_300_K_per_cm3": 4.5e+20, "valence_top_at": "zone-boundary point k = (0, 1, 0.5)", "distance_to_the_next_valence_band_eV": 0.13}, "structure": {"cell": {"a": 7.048, "b": 12.198, "c": 7.975, "beta": 107.18}, "sites": [["Rb", "2a", 0, 0, 0], ["Rb", "4g", 0, 0.3276, 0], ["Bi", "4h", 0, 0.166, 0.5], ["In", "2d", 0, 0.5, 0.5], ["S", "4i", 0.2503, 0, 0.6988], ["S", "8j", 0.2232, 0.342, 0.696]], "relaxed_in": "r²SCAN+rVV10", "starting_structure": "a calculated one from the Alexandria database"}, "ground_state": {"method": "r²SCAN+rVV10", "program": "dft", "energy_above_hull_meV_per_atom": 26, "magnetic_order": "none"}, "run_times": {"this_property": ["r²SCAN+rVV10 single point with band energies, 6 runs (12 atoms, 30 k-points): from 8 s (bands at 55 k-points) to 37 s (bands at 320 k-points) on 16 vCPUs (Intel Xeon), summing to 2.1 min.", "r²SCAN+rVV10 single point with band energies (12 atoms, 30 k-points, bands at 1 k-point): 17 s on 4 vCPUs (Intel Xeon).", "BoltzTraP2, band interpolation and Boltzmann transport (12 atoms, 4 bands, 684 irreducible k-points): 24 s on 4 vCPUs (Intel Xeon).", "Together these used 37 vCPU-minutes."]}}